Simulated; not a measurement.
{"formula": "LaNi2", "space_group": "Fd-3m", "property": "electron–phonon coupling and superconductivity", "method": {"name": "Harmonic phonons and their coupling to the electrons by linear response in r²SCAN, without spin–orbit coupling, and then the isotropic Eliashberg equations, with an assumed μ* of 0.13, the conventional value (arXiv:cond-mat/9604124), which we take at the phonons' root mean square energy", "program": "dft", "known_error": "In our tests on 39 superconductors it gave 0.3 to 5.5 times the measured transition temperature, and typically 1.3 times, on 20 its λ was typically 1.5 times the value inferred from experiment, and a few metals that hardly superconduct, or don't, got transitions of up to 12 K."}, "notes": ["The mesh of phonons stands for a supercell 13 Å wide. The electrons' smearing of 0.4 eV, with which the phonons were calculated, can hide a weak charge-density wave. For the sums over the Fermi surface, the phonons and their coupling were interpolated onto a much denser mesh.", "The anisotropic transition temperature is from equations that let the gap vary over the Fermi surface, and follow the density of states away from the Fermi level.", "A transition temperature of zero means that none was found down to 0.1 K."], "caution": "Some of these results are doubtful; see the notes after them.", "values": {"electron_phonon_coupling_lambda": 0.36, "lambda_by_the_element_that_moves": {"La": 0.22, "Ni": 0.14}, "three_lowest_branches_share_of_lambda_percent": 54, "most_strongly_coupled_share_of_the_zone_that_gives_half_of_lambda_percent": 45, "superconducting_temperature_K": 0.0, "superconducting_temperature_at_other_mu_star_K": {"0.10": 0.17, "0.16": 0}, "superconducting_temperature_anisotropic_K": 0.14, "sommerfeld_coefficient_with_phonon_enhancement_mJ_per_K2_per_mol_of_formula_units": 4.4, "states_of_both_spins_at_fermi_level_per_eV_per_atom": 0.46, "plasma_energy_eV": 3.7, "root_mean_square_fermi_speed_1e6_m_per_s": 0.43, "coupling_weighted_logarithmic_mean_phonon_energy_meV": 8.6, "coupling_weighted_root_mean_square_phonon_energy_meV": 12, "lambda_times_mean_square_phonon_energy_meV2": 55, "phonon_energy_below_which_half_of_lambda_lies_meV": 8.9, "highest_phonon_energy_meV": 27}, "measured": ["Measured on LaNi2 (phase not stated): Sommerfeld coefficient 4.173 mJ/(K²·mol of atoms) (low-temperature heat capacity)."], "structure": {"origin_choice": 2, "cell": {"a": 7.311}, "sites": [["La", "8a", 0.125, 0.125, 0.125], ["Ni", "16d", 0.5, 0.5, 0.5]], "relaxed_in": "r²SCAN", "starting_structure": "a calculated one from the Materials Project"}, "ground_state": {"method": "r²SCAN", "program": "dft", "energy_above_hull_meV_per_atom": 25, "magnetic_order": "none"}, "notes_on_the_results": {"notes": ["The density of states is averaged over much less than 0.1 eV, and a mean over that range differs from it.", "With an eighth of the points on the mesh for the Fermi surface, λ comes out 7% higher. That is usually mostly the coarser mesh's own error, and no error bar. The full mesh's density of states is within 3% of the converged one. The phonons' own mesh wasn't refined. At q = (0.5, 0.5, 0.5) in the reciprocal axes of the cell that is given, where a distortion would double the primitive cell, the phonons are merely interpolated, so an instability there could be missed."]}, "run_times": {"this_property": ["r²SCAN single point, 2 runs (6 atoms): 4 s (5×5×5 k-mesh) and 6 s (1,024 k-points) on 4 vCPUs (AMD EPYC).", "r²SCAN relaxation (6 atoms, 7×7×7 k-mesh, 2 steps): 6 s on 4 vCPUs (AMD EPYC).", "r²SCAN DFPT electron–phonon coupling with its ground state, Boltzmann resistivity and Eliashberg equations (6 atoms, 432 k-points, 16-point q-mesh, 8,192-point fine k- and q-mesh): 32 min on 16 vCPUs (AMD EPYC).", "Together these used 8.4 vCPU-hours."]}}